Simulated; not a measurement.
{"formula": "RbSbBrF3", "space_group": "P-1", "property": "point defect", "of": {"defect": "Sn on Sb's site"}, "method": {"name": "HSE06 supercell at one k-point, with the atoms held where r²SCAN left them after a search in PBEsol, and corrected for its size", "program": "VASP 6.6.1, with our DFT code for the band gap and the permittivities, and pydefect 0.10.1 for the correction"}, "notes": ["Charges from +1 to −1 were calculated, in a supercell of 48 atoms whose images lie 9.8 Å apart. There, at one mean-value k-point, away from Γ, VASP relaxed nine defect structures with PBEsol, and then, with r²SCAN, the best at each charge that the defect held. A relaxation stops, often at its first step in the second functional, once it is predicted to gain under 4 meV more in the first or 8 meV in the second, and that gain is counted. One that runs out of steps may have up to 50 meV left. The size correction (after Kumagai and Oba) uses a static permittivity of 5.6 to 10.1 by axis.", "Only the nearest neighbours are listed, so longer bonds may be left out.", "The remaining notes are on the crystal's structure and ground state.", "The gap of a halide in r²SCAN is typically 25 to 35% too narrow, by our tests."], "caution": "Some of these results are doubtful; see the notes after them.", "values": {"host_band_gap_eV": 4.77, "stable_charges": [1, -1], "further_charges_may_be_stable": true, "transition_levels": [{"charges": "+1/-1", "above_valence_band_eV": 1.72, "below_conduction_band_eV": 3.06}]}, "structure": {"cell": {"a": 4.494, "b": 7.7, "c": 8.97, "alpha": 110.45, "beta": 100.04, "gamma": 104.07}, "sites": [["Rb", "2i", 0.0148, 0.189, 0.3504], ["Sb", "2i", 0.314, 0.6608, 0.2078], ["Br", "2i", 0.437, 0.2675, 0.0714], ["F", "2i", 0.2209, 0.2584, 0.6988], ["F", "2i", 0.305, 0.6232, 0.415], ["F", "2i", 0.3962, 0.9446, 0.3189]], "relaxed_in": "r²SCAN", "starting_structure": "a measured one from the Crystallography Open Database"}, "ground_state": {"method": "r²SCAN", "program": "our DFT code", "energy_above_hull_meV_per_atom": 0, "magnetic_order": "none"}, "notes_on_the_results": {"notes": ["VASP then ran HSE06 on three of the defect's structures and on the perfect cell, with the atoms held. Those are the states that were stable in r²SCAN or might become so, and the hybrid hasn't tested any other charge. The valence-band top is the perfect cell's highest level, moved by r²SCAN's step from its k-point to the true top, and the gap of 4.8 eV is HSE06's by our DFT code. These values leave out spin–orbit coupling, which narrows the ground state's gap by 0.08 eV.", "As the Fermi level rises through the gap, the defect's charge goes from +1 to −1. (+1/−1) lies 1.72 eV above the valence-band top and 3.06 eV below the conduction-band bottom. It takes more than one electron at once, but there the charge 0 lies 0.03 eV higher, so near that a negative U isn't shown.", "Counting from the valence-band top, the study from r²SCAN's energies, in the same gap, has (+1/0) at 1.64 eV; (0/−1) at 1.66 eV.", "At a charge of −1, it has 3 F at 2.06 to 2.16 Å, where Sb had 3 F at 1.97 Å. At a charge of +1, it has 4 F at 1.96 to 2.18 Å and 2 Br at 2.56 Å, where Sb had 3 F at 1.97 Å, and lies 0.3 Å off the site, and one F atom has moved 1.0 Å towards the defect's site.", "At a charge of +1 at least one starting structure didn't settle, or rearranged the whole cell, and is left out.", "HSE06 often makes so wide a gap too narrow, by a few tenths of an eV or, in the widest, by over 2 eV, so levels may lie further from one edge or both than is given, and one just inside the true gap may be missed."], "on_the_method": {"known_error": "Twenty donors' levels were 0.13 eV from measured ones on average, but the eight deeper than 0.1 eV were 0.3 off and the worst 1.2."}}, "run_times": {"this_property": ["Our DFT code, r²SCAN single point (12 atoms, 45 k-points): 10 s on 4 vCPUs (Intel Xeon).", "Our DFT code, r²SCAN single point (12 atoms, 168 k-points): 9 s on 16 vCPUs (AMD EPYC).", "Our DFT code, HSE06 single point with band energies (12 atoms, 24 k-points, bands at 5 k-points): 96 s on 16 vCPUs (AMD EPYC).", "Our DFT code, r²SCAN single point with band energies (12 atoms, 84 k-points, bands at 4 k-points): 15 s on 4 vCPUs (Intel Xeon).", "Our DFT code, r²SCAN DFPT Γ-point phonons, permittivity and Born charges with their ground state (12 atoms, 45 k-points, further k-points of its own for the field's response): 31 s on 16 vCPUs (AMD EPYC).", "pydefect, finite-size charge corrections, 10 runs: 2 s each on 4 vCPUs (AMD EPYC), summing to 20 s.", "Its runs, timed or not, include those on the perfect crystal, and the semilocal search for the defect's structures."]}}